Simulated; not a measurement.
{"formula": "Li5Mn3O8", "space_group": "P1", "property": "refractive index and optical absorption", "method": {"name": "r²SCAN+U by independent particles, moved to HSE06's gap, without excitons, local fields, phonons or spin–orbit coupling", "program": "dft", "known_error": "We have no test on magnets, and in our tests on 54 other crystals with direct gaps over 1.2 eV, it missed the refractive index measured below the gap by 3% on average."}, "notes": ["In a magnet one shift for all transitions is crude, and those within an ion's own shell, which colour many such crystals, are missing.", "The onsets share the error of HSE06's gap. In our tests on 44 magnetic insulators of 3d metals, HSE06 missed the measured gap, mostly an edge of absorption, by 0.7 eV on average, and was usually too wide.", "The remaining notes are on the crystal's structure and ground state.", "In our tests on oxides, the gap in r²SCAN with a U missed measured ones by 0.5 eV on average, and was about as often too wide as too narrow.", "r²SCAN+U can choose the wrong magnetic order, or give one to a crystal that really has none."], "caution": "Some of these results are doubtful; see the notes after them.", "values": {"refractive_index_at_long_wavelengths": 2.17, "electronic_permittivity": 4.7, "refractive_index_at_589_nm": 2.26, "refractive_index_at_589_nm_by_polarisation": {"nearly perpendicular to the ac plane": 2.14, "at 26° from c": 2.29, "at 26° from a": 2.35}, "birefringence_at_long_wavelengths": 0.19, "birefringence_at_589_nm": 0.216, "abbe_number": null, "onset_of_direct_absorption_at_1_per_μm_eV": 2.88, "onset_above_band_gap_eV": 0.34, "onset_of_direct_absorption_at_10_per_μm_eV": 4.33, "direct_absorption_at_589_nm_per_μm": 0, "efficiency_of_an_ideal_solar_cell_0.5_μm_thick_by_direct_absorption_percent": 5.2}, "structure": {"cell": {"a": 4.915, "b": 4.999, "c": 5.846, "alpha": 91.32, "beta": 91.3, "gamma": 108.51}, "sites": [["Li", "1a", 0, 0, 0], ["Li", "1a", -0.0009, 0.493, 0.7628], ["Li", "1a", 0.0022, 0.0053, 0.5312], ["Li", "1a", 0.4828, 0.9887, 0.7776], ["Li", "1a", 0.5112, 0.0043, 0.2616], ["Mn", "1a", 0.0061, 0.51, 0.2577], ["Mn", "1a", 0.5002, 0.5019, 0.5167], ["Mn", "1a", 0.5009, 0.499, 0.0037], ["O", "1a", 0.2515, 0.7334, 0.4949], ["O", "1a", 0.2535, 0.7212, 0.0289], ["O", "1a", 0.2658, 0.2902, 0.2543], ["O", "1a", 0.2664, 0.2533, 0.7848], ["O", "1a", 0.7126, 0.7245, 0.7727], ["O", "1a", 0.7522, 0.2805, 0.025], ["O", "1a", 0.7682, 0.2908, 0.4846], ["O", "1a", 0.7679, 0.7388, 0.2386]], "relaxed_in": "r²SCAN+U (U = 1.7 eV on Mn)", "starting_structure": "a calculated one from the Alexandria database"}, "ground_state": {"method": "r²SCAN+U", "program": "dft", "energy_above_hull_meV_per_atom": 30, "magnetic_order": "antiferromagnetic"}, "notes_on_the_results": {"notes": ["Every transition is moved up by 1.34 eV, which makes the least direct gap 2.80 eV, as in HSE06. The band gap in HSE06 is 2.54 eV, and without phonons nothing is absorbed between the two.", "The transition across r²SCAN+U's least direct gap is weak: its Kane energy 2|p|²/m is 0.02 eV, as a mean over polarisations. The first transition at that point whose mean Kane energy is 1 eV or more lies 2.76 eV higher.", "Some polarisation reaches 1 per μm at 2.84 eV, and at 3.11 eV all of them do, a spread of 0.26 eV. The first polarisation lies at 35° from c and the last at 32° from a, 85° apart.", "Up to 10 eV, the mean ε₂, smoothed by 0.1 eV, has peaks of 0.60 at 3.2 eV and 7.3 at 5.6 eV.", "The mean index rises by 0.0875 from 656 to 486 nm, for an Abbe number of 14.5, which doesn't count, since with phonons the crystal would absorb some of that light across its indirect gap.", "Sunlight (AM1.5G) offers 5.7 mA/cm² above the band gap of 2.54 eV, of which a film 500 nm thick on a mirror, with no reflection at its front, absorbs 2.5 by direct transitions. With only the radiative loss of a perfect absorber with that gap, a film's efficiency would be 5.2%."]}, "run_times": {"this_property": ["HSE06 single point with band energies (32 atoms, 32 k-points, bands at 5 k-points, spin-polarised): 3.2 min on 16 vCPUs (Intel Xeon).", "r²SCAN+U single point with independent-particle optics (32 atoms, 160 k-points, 80-point k-mesh for the optics, 210 bands, k·p interpolation between the k-points, spin-polarised): 6.1 min on 16 vCPUs (Intel Xeon).", "r²SCAN+U single point with independent-particle optics (32 atoms, 160 k-points, 1 k-point for the optics, 68 empty bands, spin-polarised): 4.2 min on 16 vCPUs (Intel Xeon).", "Together these used 3.6 vCPU-hours."]}}